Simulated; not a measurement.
{"formula": "Gd2Sc2Ge2O", "space_group": "I4/mmm", "property": "optical response and colour of a metal", "method": {"name": "r²SCAN", "program": "dft", "known_error": "In our tests on 21 metals, its reflectance near 633 nm missed the measured one by 4 percentage points in the median, but by 19 to 28 in copper, TiN and AuAl₂, and in an earlier test by 38 in VN."}, "notes": ["The spectrum is that of independent particles, without local fields or spin–orbit coupling. The free electrons' damping isn't calculated, but taken as 0.1 eV. The transitions between bands are smeared by 0.1 eV, and their lifetimes, which would smooth peaks and dips, are left out.", "A reflectance is a flat surface's at normal incidence, and the colour is that of its mirror reflection in daylight. They and ε are means over polarisations. The film is free-standing and has that mean ε, and the sunlight is AM1.5G. The sphere is far smaller than the wavelength, and a value for a range is a mean over photon energy.", "These are the figures of the magnetic order that is given, and can change much with that order. The plasma energy and colour can be far off if the moments are false. r²SCAN misplaces the f levels of Gd, so the transitions from or to them are unreliable.", "The lowest plasmon is taken as the first energy at which ε₁ rises through zero with an ε₂ under 2, or under 5 if that zero is sharp. The strongest peak of energy loss can lie far higher. Over 8 eV ε₁ often grazes zero, so the plasmon can be many eV wide, and another zero could have counted. Its energy hasn't been tested against measurement.", "The remaining notes are on the crystal's structure and ground state.", "r²SCAN can choose the wrong magnetic order in a metal."], "values": {"unscreened_plasma_energy_of_free_electrons_eV": 2.28, "least_unscreened_plasma_energy_over_polarisations_eV": 1.83, "polarisation_of_plasmon_and_onset": "across c", "lowest_plasmon_eV": 14.72, "interband_onset_eV": null, "reflectance_percent": {"450 nm": 40, "550 nm": 42, "633 nm": 45, "650 nm": 45}, "permittivity_at_633_nm": {"ε1": 6.5, "ε2": 16}, "interband_ε2": {"0.5 eV": 31, "0.75 eV": 23, "1 eV": 17, "1.25 eV": 14, "1.5 eV": 15, "2 eV": 16, "3 eV": 11, "5 eV": 7.7}, "colour_CIELAB": {"L*": 71, "a*": 3, "b*": 3, "C*": 4}, "sunlight_absorbed_by_an_opaque_piece_percent": 56, "daylight_through_a_10_nm_film_percent": 32, "width_of_hyperbolic_range_eV": 0.0, "absorption_of_a_small_sphere_in_water_um2_per_um3": {"400 to 700 nm": 15, "700 to 1350 nm": 6.3}, "mean_interband_ε2_from_800_to_2500_nm": 19}, "structure": {"cell": {"a": 4.235, "c": 15.725}, "sites": [["Gd", "4e", 0, 0, 0.1753], ["Sc", "4c", 0, 0.5, 0], ["Ge", "4e", 0, 0, 0.3727], ["O", "2a", 0, 0, 0]], "relaxed_in": "r²SCAN", "starting_structure": "a guess, made by putting other elements into another crystal's structure, and relaxing or resizing it with learned potentials"}, "ground_state": {"method": "r²SCAN", "program": "dft", "energy_above_hull_meV_per_atom": 0, "magnetic_order": "ferromagnetic"}, "notes_on_the_results": {"notes": ["The free electrons' plasma energy is 2.28 eV (2.5 across c and 1.8 along c). The plasmon is given for light polarised across c, where the crystal conducts best. That polarisation's ε₁ first rises through zero at 0.44 eV, but with an ε₂ of 39 that is too damped to count as a plasmon. The lowest zero that is sharp, or has little loss, is the plasmon at 14.72 eV.", "Up to 8 eV, the mean ε₂ of the transitions between bands has a local peak of 31 at 0.5 eV. For light polarised across c, the ε₂ of the transitions between bands is already over 1 at 0.3 eV, the lowest energy that is looked at, so no onset is given. A clear window, in which it stays under 1 just above the plasmon, is looked for only where the plasmon lies under 5 eV.", "At 633 nm, depending on the polarisation, it reflects 47% across c and 41% along c, a contrast of 6 points.", "The absorption of a small sphere of it in water has no strong, clear peak between 0.5 and 5 eV, but rises to 53 μm² per μm³ by 5 eV. The sphere's plasmon needs ε₁ near −3.5 and a small ε₂.", "From 5.55 eV to 6.15 eV, ε₁ is negative for one polarisation and positive for another, and that is the widest of several such stretches. But to count as hyperbolic it has to be larger in size than ε₂ in both, and no such range is 0.05 eV wide. Within that stretch it comes nearest at 5.96 eV, where ε is 0.74 + 7.3i across c and −1.0 + 9.4i along c."]}, "run_times": {"this_property": ["r²SCAN single point with independent-particle optics (7 atoms, 800 k-points, 400-point k-mesh for the optics, 131 bands, k·p interpolation between the k-points, spin-polarised): 3.4 min on 4 vCPUs (Intel Xeon)."]}}